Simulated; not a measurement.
{"formula": "AlH4", "space_group": "P-31m", "property": "Bader charges", "method": {"name": "r²SCAN+rVV10, with Bader's analysis of the density", "program": "our DFT code", "known_error": "In our tests on over 100 crystals, our DFT code's and VASP's mean charges of an element differed by 0.01 e in the median, and by about 0.3 e at most, in perchlorates, where our DFT code's match a calculation with all the electrons."}, "notes": ["Sites are numbered by element in the order of the structure's list, and are given only where an element's atoms differ by 0.05 e or more.", "A Bader charge is not an oxidation state: in a salt it's usually smaller, and in an alloy it also counts how the atoms share the space.", "Our own script averages the atoms' charges, and gives any maximum of the density on a bond between two like atoms of a non-metal or metalloid to those atoms.", "The remaining notes are on the crystal's structure and ground state.", "The gap in r²SCAN+rVV10 is typically 20 to 30% too narrow, by our tests."], "values": {"mean_charges_e": {"Al": 2.4, "H": -0.6}, "charges_of_unlike_sites_e": {"H1": 0.0, "H2": -0.8}, "mean_basin_volumes_Å3": {"Al": 4.3, "H": 11.3}}, "structure": {"cell": {"a": 4.506, "c": 6.713}, "sites": [["Al", "2c", "1/3", "2/3", 0], ["H", "2e", 0, 0, 0.4445], ["H", "6k", 0.358, 0, 0.1425]], "relaxed_in": "r²SCAN+rVV10", "starting_structure": "a calculated one from the Alexandria database"}, "ground_state": {"method": "r²SCAN+rVV10", "program": "our DFT code", "energy_above_hull_meV_per_atom": 47, "magnetic_order": "none"}, "notes_on_the_results": {"notes": ["The basins leave out 16% of the cell, where the density is under 0.001 electrons per bohr³.", "The remaining notes are on the crystal's structure and ground state.", "The crystal's relaxation began in space group C2/m with 10 atoms in the primitive cell, and ended within 0.03 Å of the higher symmetry of space group P-31m."]}, "run_times": {"this_property": ["Our DFT code, r²SCAN+rVV10 single point with Bader charges (10 atoms, 320 k-points): 13 s on 4 vCPUs (Intel Xeon)."]}}